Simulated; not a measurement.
{"formula": "TaOBrCl2", "space_group": "C2/m", "property": "spin–orbit splittings at the band edges", "method": {"name": "r²SCAN with spin–orbit coupling", "program": "dft", "known_error": "In our tests on 11 semiconductors with no atom heavier than tellurium, r²SCAN's split-off energies were typically 5% under the measured ones (in Carrier and Wei, arXiv:cond-mat/0403409), while its gaps are usually too narrow, and its spin splittings have had only one test against measurement (Sakano et al., arXiv:1205.3005)."}, "notes": ["The bands, and so the gap, were made self-consistent with spin–orbit coupling, with no atom moved.", "The crystal has an inversion, which with time reversal keeps every level twofold, so no band's spins are split.", "Coordinates of k are in the reciprocal axes of the conventional cell.", "The remaining notes are on the crystal's structure and ground state.", "The gap of a halide in r²SCAN+rVV10 is typically 25 to 35% too narrow, by our tests."], "structure": {"cell": {"a": 12.993, "b": 3.799, "c": 11.258, "beta": 121.16}, "sites": [["Ta", "4i", 0.127, 0, 0.1947], ["O", "4i", 0.3869, 0, 0.8275], ["Br", "4i", 0.3438, 0, 0.3011], ["Cl", "4i", 0.1022, 0, 0.9549], ["Cl", "4i", 0.1135, 0, 0.3884]], "relaxed_in": "r²SCAN+rVV10", "starting_structure": "a calculated one from the Open Quantum Materials Database"}, "values": {"r²SCAN_gap_without_the_coupling_eV": 3.07, "r²SCAN_gap_with_the_coupling_eV": 2.98, "valence_top_at": "near k = (0.17, 0, 0)", "conduction_bottom_at": "near k = (0.17, 0, −0.08)", "valence_spin_splitting_meV": 0, "valence_spin_splitting_coefficient_α_eV_Å": 0, "conduction_spin_splitting_meV": 0, "conduction_spin_splitting_coefficient_α_eV_Å": 0}, "ground_state": {"method": "r²SCAN+rVV10", "program": "dft", "energy_above_hull_meV_per_atom": 0, "magnetic_order": "none"}, "notes_on_the_results": {"notes": ["Without the coupling, neither edge is a threefold level that lies clear of the other bands, so no split-off energy is given."]}, "run_times": {"this_property": ["r²SCAN single point, 2 runs (10 atoms): 9 s (36 k-points) and 14 s (160 k-points) on 4 vCPUs (Intel Xeon).", "r²SCAN single point with band energies (10 atoms, 36 k-points, bands at 98 k-points): 10 s on 16 vCPUs (Intel Xeon).", "r²SCAN single point with band energies (10 atoms, 36 k-points, bands at 20 k-points): 8 s on 4 vCPUs (Intel Xeon).", "r²SCAN+SOC single point with band energies (10 atoms, 36 k-points, with a search for the band edges over many further k-points): 8 s on 16 vCPUs (AMD EPYC).", "Together these used 6.9 vCPU-minutes."]}}